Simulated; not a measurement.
{"material": "amorphous Sn₇₃Ga₁₇In₁₀ oxide", "family": "amorphous oxide semiconductors", "design": {"base": "Sn", "second": "Ga", "second_percent": 17, "third": "In", "third_percent": 10, "fourth": null, "fourth_percent": 0}, "nominal_atomic_percent": {"Ga": 5.93, "In": 3.49, "O": 65.1, "Sn": 25.48}, "method": "One cell of this glass, which learned potentials quenched from the melt and DFT then relaxed. One cell's values scatter about the glass's. Springs kept the hot anions from pairing. So fast a quench leaves more disorder than a real glass has, and the composition may really crystallise or unmix. VASP then calculated the cells in r²SCAN+rVV10 at one k-point, without spin. A cell counts as relaxed if no force is over 0.15 eV/Å. A learned potential proposes how the ions follow a strain or a field, and directions in which it slides are pinned. That can leave one cell's modulus a fifth too high. The moduli are Voigt's averages, an upper bound. Neighbours are counted within 1.32 times the cation's usual distance to its three nearest anions, and their means are over the cations. The mean bond length averages each kind of bond's median. The formation energy is from the elements' crystals and molecules, whose runs had their own cutoff and k-meshes, with no correction. The electrons' responses are plain r²SCAN's. ε∞ is from our DFT code, by perturbation theory on a 3×3×3 mesh, with the cells as VASP had relaxed them. The ions' part of κ is VASP's, with Born charges from a finite field at one k-point. The spectrum is VASP's, of independent electrons on a 3×3×3 mesh, with the empty bands raised by HSE06's shift. Tauc's line is fitted where α is 30,000 to 200,000 per cm, and no gap is given where it ends well below the cells' lowest transitions. The index is at 633 nm, from our DFT code's ε∞, with that spectrum's dispersion.", "check_against_measurements": {"summary": "Against measurements on dense films and bulk glasses of oxides and oxynitrides, this method's mean error, and its root-mean-square error in a change, were: density 1% low and 5% (45 cases); Young's modulus 18% low and 21% (29 cases); index 1% high and 3% (34 cases); dielectric constant κ 3% low and 37% (76 cases); Tauc gap 13% low and 23% (31 cases, and 1 with no value). Over amorphous materials of all sorts, they were 1% high and 2% for 50 bond lengths, and 1% high and 13% for 53 coordination numbers. No formation energy or thermal conductivity was compared. Those cases had ε∞ from VASP's finite field at one k-point, so the index and κ with our DFT code's ε∞ haven't been compared with measurements.", "properties": {"density": {"bar": "met", "least_change_taken_as_resolved": "12%"}, "Young's modulus": {"bar": "missed, with an error in a change of 21% (23% among films), against a bar of 11% and 64% for predicting no change", "least_change_taken_as_resolved": "26%"}, "refractive index": {"bar": "missed, with an error in a change of 4.1% among films, against a bar of 3.5% and 19% for predicting no change", "least_change_taken_as_resolved": "7%"}, "dielectric constant κ": {"bar": "missed, with an error in a change of 37% (45% among films), against a bar of 15% and 90% for predicting no change", "least_change_taken_as_resolved": "57%"}, "mean bond length": {"bar": "missed, with an error in a change of 2.7% among films, against a bar of 2% and 22% for predicting no change", "least_change_taken_as_resolved": "4%"}, "mean coordination number": {"bar": "missed, with an error in a change of 13% (15% among films), against a bar of 10% and 69% for predicting no change", "least_change_taken_as_resolved": "17%"}}}, "atoms_in_the_cell": {"Ga": 6, "In": 4, "O": 65, "Sn": 25}, "density_g_per_cm3": 6.515, "youngs_modulus_gpa": 137.89, "mean_coordination": 5.657, "mean_bond_length_angstrom": 2.05, "formation_energy_ev_per_atom": -1.792, "static_dielectric_constant": 14.979, "refractive_index": 2.12, "bulk_modulus_gpa": 112.582, "shear_modulus_gpa": 53.204, "electronic_dielectric_constant": 4.271, "hse06_gap_between_levels_at_gamma_ev": 2.341, "failures": [], "structure_from_the_learned_potential": {"cubic_cell_side_angstrom": 10.779, "positions_angstrom": {"Ga": [[3.54, 4.944, 8.328], [8.825, 8.597, 9.929], [1.719, 0.566, 6.513], [9.816, 0.33, 2.11], [9.764, 7.777, 2.565], [5.111, 1.072, 0.796]], "In": [[3.713, 8.729, 7.883], [0.81, 5.364, 10.64], [1.986, 6.878, 5.9], [6.172, 6.286, 3.087]], "O": [[3.314, 8.602, 5.807], [5.099, 9.997, 1.331], [3.284, 8.604, 9.937], [1.88, 4.395, 1.79], [7.573, 5.687, 1.485], [0.455, 7.943, 6.89], [4.12, 7.456, 3.031], [0.627, 7.286, 9.699], [5.432, 1.594, 2.601], [0.901, 10.278, 5.202], [10.286, 9.709, 10.14], [5.66, 6.936, 5.293], [3.3, 1.455, 5.944], [8.625, 8.225, 1.116], [8.991, 9.1, 4.709], [0.053, 0.195, 7.507], [2.591, 4.609, 9.89], [3.997, 2.857, 8.508], [3.304, 6.653, 7.615], [6.46, 1.673, 7.842], [2.396, 4.266, 6.972], [3.675, 2.246, 0.437], [7.384, 9.807, 10.158], [0.093, 6.361, 1.75], [9.607, 1.083, 3.841], [9.255, 3.529, 6.554], [5.118, 4.507, 2.44], [8.287, 0.031, 6.503], [5.899, 7.505, 0.739], [2.683, 5.384, 4.526], [8.301, 6.163, 6.753], [1.599, 0.288, 10.372], [8.048, 3.13, 2.048], [4.714, 0.345, 9.766], [2.698, 10.645, 7.953], [1.118, 2.314, 8.744], [0.857, 2.335, 5.849], [7.303, 4.765, 4.306], [7.6, 4.19, 9.53], [7.374, 1.947, 4.896], [9.961, 4.07, 0.461], [9.01, 8.577, 7.981], [8.738, 6.736, 9.751], [10.275, 3.983, 3.735], [5.218, 4.76, 10.361], [3.458, 10.158, 3.597], [5.652, 9.297, 7.404], [10.527, 9.392, 2.402], [4.991, 2.991, 4.824], [5.783, 10.495, 4.758], [5.388, 4.683, 7.549], [3.121, 6.387, 0.99], [10.65, 4.959, 8.725], [6.577, 8.362, 3.295], [9.69, 1.261, 0.494], [9.103, 6.408, 3.606], [1.315, 7.674, 3.899], [2.549, 2.503, 3.683], [0.11, 5.47, 6.162], [6.128, 7.075, 8.865], [6.529, 1.983, 10.627], [2.148, 8.88, 1.501], [0.955, 0.777, 2.48], [7.888, 10.74, 2.357], [8.981, 1.904, 8.849]], "Sn": [[2.978, 1.378, 9.35], [7.837, 10.752, 4.418], [8.172, 1.949, 6.848], [8.432, 2.76, 0.012], [0.458, 3.696, 7.324], [3.133, 3.538, 5.289], [9.133, 5.122, 5.203], [6.482, 3.164, 3.389], [1.366, 9.003, 10.421], [3.696, 4.281, 0.862], [9.984, 6.741, 8.042], [9.302, 4.867, 2.153], [4.288, 1.085, 4.227], [10.605, 0.832, 9.437], [5.846, 3.254, 9.064], [6.942, 9.193, 1.471], [1.514, 9.7, 3.339], [6.288, 10.581, 8.686], [0.52, 2.198, 3.84], [4.029, 8.208, 1.03], [2.082, 6.203, 2.744], [4.841, 8.688, 4.518], [6.912, 6.03, 10.39], [6.307, 6.424, 7.056], [9.996, 9.498, 6.402]]}}, "structure_relaxed_by_dft": {"cubic_cell_side_angstrom": 10.758, "positions_angstrom": {"Ga": [[3.541, 4.934, 8.335], [8.792, 8.587, 9.909], [1.716, 0.569, 6.494], [9.799, 0.339, 2.102], [9.743, 7.764, 2.56], [5.112, 1.06, 0.779]], "In": [[3.683, 8.712, 7.867], [0.795, 5.355, 10.617], [1.972, 6.852, 5.897], [6.17, 6.282, 3.1]], "O": [[3.287, 8.583, 5.789], [5.073, 9.975, 1.318], [3.282, 8.591, 9.922], [1.877, 4.364, 1.821], [7.566, 5.68, 1.496], [0.453, 7.93, 6.893], [4.108, 7.44, 3.03], [0.628, 7.276, 9.681], [5.427, 1.587, 2.589], [0.893, 10.257, 5.186], [10.264, 9.693, 10.1], [5.654, 6.934, 5.283], [3.325, 1.438, 5.959], [8.603, 8.221, 1.106], [8.963, 9.077, 4.703], [0.034, 0.209, 7.481], [2.57, 4.584, 9.885], [3.99, 2.855, 8.486], [3.31, 6.643, 7.61], [6.441, 1.681, 7.81], [2.39, 4.27, 6.969], [3.668, 2.228, 0.433], [7.352, 9.805, 10.119], [0.092, 6.346, 1.746], [9.601, 1.085, 3.849], [9.246, 3.513, 6.524], [5.121, 4.499, 2.426], [8.231, 0.012, 6.523], [5.888, 7.485, 0.75], [2.682, 5.36, 4.525], [8.281, 6.145, 6.754], [1.6, 0.289, 10.361], [8.042, 3.122, 2.046], [4.732, 0.34, 9.702], [2.669, 10.61, 7.946], [1.118, 2.306, 8.719], [0.874, 2.338, 5.83], [7.291, 4.754, 4.306], [7.593, 4.189, 9.507], [7.367, 1.942, 4.882], [9.949, 4.051, 0.46], [8.962, 8.559, 7.955], [8.723, 6.716, 9.742], [10.267, 3.981, 3.73], [5.197, 4.75, 10.339], [3.452, 10.14, 3.592], [5.635, 9.229, 7.342], [10.509, 9.38, 2.382], [5.0, 2.994, 4.823], [5.772, 10.485, 4.757], [5.395, 4.686, 7.53], [3.105, 6.363, 0.991], [10.622, 4.947, 8.707], [6.564, 8.368, 3.292], [9.677, 1.263, 0.485], [9.085, 6.4, 3.612], [1.294, 7.653, 3.894], [2.573, 2.486, 3.688], [0.114, 5.461, 6.139], [6.117, 7.086, 8.876], [6.519, 1.997, 10.612], [2.139, 8.854, 1.504], [0.973, 0.785, 2.463], [7.869, 10.73, 2.343], [8.959, 1.899, 8.824]], "Sn": [[2.978, 1.372, 9.333], [7.817, 10.728, 4.404], [8.155, 1.943, 6.823], [8.418, 2.757, 0.007], [0.459, 3.691, 7.309], [3.147, 3.523, 5.306], [9.112, 5.117, 5.198], [6.473, 3.157, 3.376], [1.363, 8.989, 10.405], [3.682, 4.258, 0.874], [9.959, 6.732, 8.04], [9.289, 4.854, 2.152], [4.282, 1.089, 4.214], [10.588, 0.834, 9.415], [5.84, 3.251, 9.041], [6.92, 9.186, 1.465], [1.509, 9.681, 3.332], [6.294, 10.54, 8.594], [0.537, 2.205, 3.817], [4.018, 8.18, 1.029], [2.076, 6.183, 2.751], [4.823, 8.681, 4.517], [6.899, 6.011, 10.382], [6.29, 6.452, 7.059], [9.971, 9.477, 6.391]]}}, "run_times": ["r²SCAN response to a field in our DFT code, 4 runs (98 to 103 atoms): 27 to 32 s each on one H100."]}